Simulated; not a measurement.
{"material": "amorphous Si₇₇K₂₃ oxide", "family": "silicate glasses and oxynitrides", "design": {"base": "Si", "second": "K", "second_percent": 23, "third": null, "third_percent": 0, "fourth": null, "fourth_percent": 0, "nitrogen": 0}, "nominal_atomic_percent": {"K": 8.66, "O": 62.34, "Si": 29.0}, "method": "One cell of this glass, which learned potentials quenched from the melt and DFT then relaxed. One cell's values scatter about the glass's. Springs kept the hot anions from pairing. So fast a quench leaves more disorder than a real glass has, and the composition may really crystallise or unmix. VASP then calculated the cells in r²SCAN+rVV10 at one k-point, without spin. A cell counts as relaxed if no force is over 0.15 eV/Å. A learned potential proposes how the ions follow a strain or a field, and directions in which it slides are pinned. That can leave one cell's modulus a fifth too high. The moduli are Voigt's averages, an upper bound. Neighbours are counted within 1.32 times the cation's usual distance to its three nearest anions, and their means are over the cations. The mean bond length averages each kind of bond's median. The formation energy is from the elements' crystals and molecules, whose runs had their own cutoff and k-meshes, with no correction. The electrons' responses are plain r²SCAN's. The spectrum is of independent electrons on a finer mesh, with the empty bands raised by HSE06's shift. Tauc's line is fitted where α is 30,000 to 200,000 per cm, and no gap is given where it ends well below the cells' lowest transitions. The index is at 633 nm, from ε∞ in a finite field, with that spectrum's dispersion.", "check_against_measurements": {"summary": "Against measurements on dense films and bulk glasses of oxides and oxynitrides, this method's mean error, and its root-mean-square error in a change, were: density 1% low and 5% (45 cases); Young's modulus 18% low and 21% (29 cases); index 1% high and 3% (34 cases); dielectric constant κ 3% low and 37% (76 cases); Tauc gap 13% low and 23% (31 cases, and 1 with no value). Over amorphous materials of all sorts, they were 1% high and 2% for 50 bond lengths, and 1% high and 13% for 53 coordination numbers. No formation energy or thermal conductivity was compared.", "properties": {"density": {"bar": "met", "least_change_taken_as_resolved": "12%"}, "Young's modulus": {"bar": "missed, with an error in a change of 21% (23% among films), against a bar of 11% and 64% for predicting no change", "least_change_taken_as_resolved": "26%"}, "refractive index": {"bar": "missed, with an error in a change of 4.1% among films, against a bar of 3.5% and 19% for predicting no change", "least_change_taken_as_resolved": "7%"}, "dielectric constant κ": {"bar": "missed, with an error in a change of 37% (45% among films), against a bar of 15% and 90% for predicting no change", "least_change_taken_as_resolved": "57%"}, "Tauc gap": {"bar": "missed, with an error in a change of 23%, against a bar of 9% and 39% for predicting no change", "least_change_taken_as_resolved": "26%"}, "mean bond length": {"bar": "missed, with an error in a change of 2.7% among films, against a bar of 2% and 22% for predicting no change", "least_change_taken_as_resolved": "4%"}, "mean coordination number": {"bar": "missed, with an error in a change of 13% (15% among films), against a bar of 10% and 69% for predicting no change", "least_change_taken_as_resolved": "17%"}}}, "atoms_in_the_cell": {"K": 8, "O": 62, "Si": 29}, "density_g_per_cm3": 2.226, "youngs_modulus_gpa": 39.383, "mean_coordination": 4.378, "mean_bond_length_angstrom": 1.969, "formation_energy_ev_per_atom": -2.873, "static_dielectric_constant": 5.604, "refractive_index": 1.467, "tauc_gap_ev": 6.412, "bulk_modulus_gpa": 24.912, "shear_modulus_gpa": 15.925, "electronic_dielectric_constant": 2.126, "hse06_gap_between_levels_at_gamma_ev": 4.646, "failures": [], "structure_from_the_learned_potential": {"cubic_cell_side_angstrom": 11.674, "positions_angstrom": {"K": [[1.615, 8.255, 3.05], [6.117, 4.197, 3.547], [1.726, 2.136, 10.251], [9.888, 8.041, 4.322], [6.069, 7.854, 2.444], [7.329, 5.956, 11.188], [9.608, 1.651, 4.581], [10.526, 4.67, 7.84]], "O": [[5.34, 5.161, 1.39], [3.52, 11.463, 11.371], [1.524, 4.182, 6.291], [3.846, 6.004, 7.368], [0.524, 2.594, 8.105], [4.009, 1.01, 2.776], [3.893, 4.497, 5.185], [4.915, 1.001, 8.279], [8.541, 0.973, 0.878], [6.921, 2.416, 9.093], [2.175, 0.019, 4.407], [0.514, 6.144, 11.668], [5.966, 0.481, 10.618], [4.817, 7.119, 11.53], [6.144, 5.384, 6.088], [10.349, 9.461, 10.33], [2.317, 6.55, 5.343], [1.095, 10.193, 11.303], [3.298, 8.384, 9.596], [2.841, 1.921, 6.877], [8.604, 4.446, 9.555], [9.755, 7.159, 11.329], [1.589, 1.904, 2.64], [1.292, 3.997, 1.195], [10.806, 0.127, 11.46], [8.584, 3.202, 2.252], [8.337, 9.59, 7.072], [11.165, 11.374, 4.326], [5.599, 11.127, 1.326], [10.529, 2.626, 0.559], [7.407, 11.576, 8.506], [11.109, 3.447, 2.957], [7.599, 6.434, 4.101], [2.806, 6.28, 1.539], [0.149, 11.253, 9.118], [10.986, 6.86, 6.273], [9.908, 11.619, 7.335], [4.871, 3.495, 7.382], [5.39, 10.437, 6.104], [2.108, 11.061, 1.88], [3.239, 9.033, 0.6], [10.008, 5.174, 1.197], [6.09, 8.562, 7.879], [6.175, 11.567, 3.826], [5.893, 7.955, 5.346], [0.867, 11.328, 6.647], [3.659, 8.523, 6.574], [5.249, 1.407, 5.753], [7.637, 0.21, 5.946], [3.095, 4.998, 11.252], [11.082, 7.49, 2.038], [1.495, 7.468, 7.672], [9.21, 1.828, 10.133], [6.349, 1.886, 2.092], [0.621, 1.899, 5.449], [11.177, 9.276, 7.446], [7.413, 3.138, 11.563], [8.381, 8.028, 9.255], [1.769, 4.444, 3.682], [7.954, 7.072, 6.766], [10.906, 7.217, 8.939], [5.38, 9.562, 10.936]], "Si": [[8.1, 3.062, 10.016], [4.103, 8.465, 10.897], [6.312, 0.938, 9.107], [4.699, 4.876, 6.57], [4.421, 1.966, 7.062], [4.163, 5.819, 0.611], [10.074, 3.68, 1.719], [2.455, 0.574, 2.932], [1.326, 2.606, 6.773], [2.457, 10.431, 0.426], [8.356, 11.185, 7.256], [1.05, 3.415, 2.686], [10.798, 6.584, 0.804], [6.971, 6.686, 5.508], [9.792, 1.342, 11.549], [5.122, 11.06, 11.432], [2.805, 7.166, 6.832], [5.516, 0.548, 2.503], [11.555, 7.674, 7.469], [6.082, 0.05, 5.441], [11.36, 10.856, 7.613], [1.818, 5.397, 0.547], [7.705, 8.286, 7.803], [0.701, 0.259, 5.139], [5.225, 8.874, 6.525], [2.311, 4.93, 5.113], [9.888, 7.957, 9.932], [11.428, 10.624, 10.541], [7.65, 2.293, 1.233]]}}, "structure_relaxed_by_dft": {"cubic_cell_side_angstrom": 11.649, "positions_angstrom": {"K": [[1.562, 8.323, 3.127], [6.098, 4.14, 3.577], [1.928, 2.259, 10.233], [9.827, 7.952, 4.404], [6.005, 7.935, 2.512], [7.321, 5.936, 11.287], [9.6, 1.639, 4.532], [10.556, 4.616, 7.94]], "O": [[5.298, 5.04, 1.406], [3.526, 11.429, 11.276], [1.52, 4.144, 6.336], [3.845, 5.983, 7.397], [0.545, 2.504, 8.132], [4.004, 1.032, 2.69], [3.867, 4.487, 5.201], [4.937, 0.965, 8.24], [8.571, 0.985, 0.817], [6.919, 2.426, 9.04], [2.209, 0.025, 4.348], [0.5, 6.217, 0.05], [5.995, 0.469, 10.58], [4.852, 7.103, 11.605], [6.13, 5.335, 6.1], [10.281, 9.499, 10.312], [2.295, 6.538, 5.405], [1.094, 10.153, 11.222], [3.382, 8.173, 9.528], [2.837, 1.868, 6.856], [8.547, 4.515, 9.539], [9.714, 7.199, 11.353], [1.581, 1.925, 2.612], [1.27, 4.048, 1.221], [10.867, 0.217, 11.351], [8.556, 3.2, 2.236], [8.304, 9.555, 7.039], [11.181, 11.368, 4.214], [5.579, 11.061, 1.287], [10.519, 2.689, 0.539], [7.444, 11.564, 8.468], [11.067, 3.447, 2.969], [7.557, 6.421, 4.107], [2.812, 6.29, 1.592], [0.167, 11.171, 9.016], [10.953, 6.729, 6.314], [9.909, 11.574, 7.228], [4.835, 3.464, 7.395], [5.361, 10.41, 6.081], [2.106, 11.059, 1.809], [3.235, 9.005, 0.533], [9.968, 5.21, 1.235], [6.054, 8.568, 7.89], [6.118, 11.497, 3.786], [5.83, 7.907, 5.376], [0.886, 11.224, 6.547], [3.613, 8.522, 6.603], [5.238, 1.409, 5.709], [7.613, 0.192, 5.889], [3.063, 5.039, 11.245], [11.015, 7.529, 2.1], [1.461, 7.44, 7.721], [9.223, 1.902, 10.065], [6.364, 1.841, 2.057], [0.629, 1.872, 5.441], [11.115, 9.206, 7.344], [7.388, 3.132, 11.515], [8.332, 8.044, 9.264], [1.728, 4.451, 3.723], [7.908, 7.05, 6.779], [10.85, 7.232, 8.961], [5.373, 9.52, 10.838]], "Si": [[8.075, 3.104, 9.97], [4.131, 8.386, 10.849], [6.335, 0.937, 9.069], [4.679, 4.851, 6.587], [4.415, 1.935, 7.038], [4.157, 5.794, 0.658], [10.045, 3.703, 1.725], [2.453, 0.592, 2.869], [1.324, 2.556, 6.783], [2.456, 10.405, 0.363], [8.351, 11.153, 7.194], [1.033, 3.432, 2.699], [10.748, 6.626, 0.857], [6.929, 6.653, 5.522], [9.818, 1.402, 11.474], [5.128, 11.012, 11.357], [2.789, 7.153, 6.905], [5.502, 0.523, 2.45], [11.501, 7.61, 7.475], [6.052, 0.037, 5.398], [11.346, 10.783, 7.518], [1.801, 5.448, 0.584], [7.662, 8.274, 7.807], [0.727, 0.247, 5.07], [5.18, 8.86, 6.541], [2.281, 4.923, 5.155], [9.83, 7.98, 9.946], [11.412, 10.628, 10.467], [7.654, 2.28, 1.2]]}}, "run_times": ["melt and quench on the learned potential PET-MAD-S 1.6 (with VASP's single points, to correct its pressure), 6 runs (99 to 102 atoms): 3,376 to 7,270 s each on 4 vCPUs (AMD EPYC, Intel Xeon).", "r²SCAN+rVV10 relaxation in VASP, 6 runs (99 to 102 atoms): 261 to 1,187 s each on 16 vCPUs (AMD EPYC, Intel Xeon).", "r²SCAN response to a field in VASP, 4 runs (99 to 102 atoms): 767 to 3,184 s each on 16 vCPUs (AMD EPYC, Intel Xeon).", "r²SCAN+rVV10 force constants in VASP, 4 runs (99 to 102 atoms): 482 to 927 s each on 16 vCPUs (AMD EPYC, Intel Xeon).", "r²SCAN+rVV10 elastic constants in VASP, 6 runs (99 to 102 atoms): 742 to 1,034 s each on 16 vCPUs (AMD EPYC, Intel Xeon).", "HSE06 levels in VASP, 4 runs (99 to 102 atoms): 135 to 214 s each on 16 vCPUs (AMD EPYC, Intel Xeon).", "r²SCAN optical spectrum in VASP, 4 runs (99 to 102 atoms): 458 to 575 s each on 16 vCPUs (AMD EPYC, Intel Xeon).", "r²SCAN response to a field in VASP (again, by damped steps, as the Born charges had missed their sum rule) (102 atoms): 1,665 s on 16 vCPUs (Intel Xeon)."]}